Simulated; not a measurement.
{"material": "amorphous Si₇₆Na₂₄ oxide", "family": "silicate glasses and oxynitrides", "design": {"base": "Si", "second": "Na", "second_percent": 24, "third": null, "third_percent": 0, "fourth": null, "fourth_percent": 0, "nitrogen": 0}, "nominal_atomic_percent": {"Na": 9.09, "O": 62.12, "Si": 28.79}, "method": "One cell of this glass, which learned potentials quenched from the melt and DFT then relaxed. One cell's values scatter about the glass's. Springs kept the hot anions from pairing. So fast a quench leaves more disorder than a real glass has, and the composition may really crystallise or unmix. VASP then calculated the cells in r²SCAN+rVV10 at one k-point, without spin. A cell counts as relaxed if no force is over 0.15 eV/Å. A learned potential proposes how the ions follow a strain or a field, and directions in which it slides are pinned. That can leave one cell's modulus a fifth too high. The moduli are Voigt's averages, an upper bound. Neighbours are counted within 1.32 times the cation's usual distance to its three nearest anions, and their means are over the cations. The mean bond length averages each kind of bond's median. The formation energy is from the elements' crystals and molecules, whose runs had their own cutoff and k-meshes, with no correction. The electrons' responses are plain r²SCAN's. The spectrum is of independent electrons on a finer mesh, with the empty bands raised by HSE06's shift. Tauc's line is fitted where α is 30,000 to 200,000 per cm, and no gap is given where it ends well below the cells' lowest transitions. The index is at 633 nm, from ε∞ in a finite field, with that spectrum's dispersion.", "check_against_measurements": {"summary": "Against measurements on dense films and bulk glasses of oxides and oxynitrides, this method's mean error, and its root-mean-square error in a change, were: density 1% low and 5% (45 cases); Young's modulus 18% low and 21% (29 cases); index 1% high and 3% (34 cases); dielectric constant κ 3% low and 37% (76 cases); Tauc gap 13% low and 23% (31 cases, and 1 with no value). Over amorphous materials of all sorts, they were 1% high and 2% for 50 bond lengths, and 1% high and 13% for 53 coordination numbers. No formation energy or thermal conductivity was compared.", "properties": {"density": {"bar": "met", "least_change_taken_as_resolved": "12%"}, "Young's modulus": {"bar": "missed, with an error in a change of 21% (23% among films), against a bar of 11% and 64% for predicting no change", "least_change_taken_as_resolved": "26%"}, "refractive index": {"bar": "missed, with an error in a change of 4.1% among films, against a bar of 3.5% and 19% for predicting no change", "least_change_taken_as_resolved": "7%"}, "dielectric constant κ": {"bar": "missed, with an error in a change of 37% (45% among films), against a bar of 15% and 90% for predicting no change", "least_change_taken_as_resolved": "45%"}, "Tauc gap": {"bar": "missed, with an error in a change of 23%, against a bar of 9% and 39% for predicting no change", "least_change_taken_as_resolved": "26%"}, "mean bond length": {"bar": "missed, with an error in a change of 2.7% among films, against a bar of 2% and 22% for predicting no change", "least_change_taken_as_resolved": "4%"}, "mean coordination number": {"bar": "missed, with an error in a change of 13% (15% among films), against a bar of 10% and 69% for predicting no change", "least_change_taken_as_resolved": "17%"}}}, "atoms_in_the_cell": {"Na": 8, "O": 60, "Si": 28}, "density_g_per_cm3": 2.095, "youngs_modulus_gpa": 54.377, "mean_coordination": 4.111, "mean_bond_length_angstrom": 1.809, "formation_energy_ev_per_atom": -2.871, "bulk_modulus_gpa": 34.279, "shear_modulus_gpa": 22.004, "failures": [], "structure_from_the_learned_potential": {"cubic_cell_side_angstrom": 11.55, "positions_angstrom": {"Na": [[3.516, 0.59, 1.027], [7.973, 0.02, 4.657], [2.174, 7.966, 6.499], [10.69, 0.567, 8.471], [6.267, 8.493, 2.396], [4.976, 10.522, 3.647], [5.137, 2.696, 6.208], [5.13, 9.26, 6.644]], "O": [[1.062, 5.556, 5.554], [7.148, 10.497, 2.703], [7.643, 5.415, 2.624], [5.866, 3.584, 2.861], [10.348, 1.255, 3.678], [9.697, 4.143, 9.396], [10.885, 1.688, 1.104], [1.314, 1.855, 3.328], [0.573, 1.139, 5.766], [5.299, 6.26, 8.771], [9.214, 6.477, 8.256], [4.224, 9.917, 1.64], [5.688, 5.681, 4.531], [8.605, 4.506, 0.26], [5.899, 1.114, 1.714], [0.179, 5.665, 8.481], [2.596, 9.634, 11.089], [3.931, 7.555, 0.334], [8.478, 11.537, 9.18], [7.147, 4.467, 9.592], [1.083, 7.373, 10.119], [1.68, 2.793, 0.33], [11.37, 3.427, 4.751], [8.163, 2.23, 10.53], [2.928, 2.282, 5.329], [8.376, 1.25, 2.196], [10.008, 6.012, 2.007], [1.137, 3.34, 7.018], [1.35, 0.296, 0.021], [2.487, 4.24, 3.638], [11.398, 1.872, 10.029], [0.556, 5.074, 0.791], [8.667, 8.99, 8.716], [9.978, 7.562, 10.518], [6.068, 0.592, 10.04], [5.522, 5.539, 11.247], [6.332, 10.119, 8.411], [5.232, 8.378, 4.446], [5.897, 1.365, 4.412], [4.477, 7.006, 6.514], [2.489, 1.072, 7.607], [5.186, 6.143, 2.138], [2.005, 4.824, 10.161], [0.896, 6.317, 3.086], [7.423, 7.051, 10.103], [5.186, 9.619, 10.748], [2.7, 6.44, 8.23], [2.911, 10.007, 6.893], [3.206, 4.989, 0.873], [3.829, 2.04, 2.834], [3.95, 11.164, 9.047], [7.782, 11.391, 0.194], [0.14, 7.686, 0.989], [10.308, 4.578, 6.785], [4.184, 4.379, 7.161], [1.375, 10.788, 9.027], [11.522, 9.667, 10.853], [3.137, 6.682, 4.378], [9.546, 3.502, 2.491], [8.284, 10.715, 6.648]], "Si": [[5.381, 10.729, 9.591], [2.664, 2.641, 3.754], [6.343, 5.844, 9.897], [4.405, 6.073, 0.718], [4.698, 6.966, 4.888], [1.874, 4.384, 0.158], [10.196, 5.201, 8.285], [0.466, 1.711, 11.437], [8.423, 3.811, 10.35], [7.272, 0.154, 1.713], [7.658, 0.706, 10.386], [9.809, 1.922, 2.262], [5.488, 2.008, 3.035], [7.967, 10.345, 8.117], [1.917, 5.667, 4.148], [1.82, 1.964, 6.499], [6.104, 5.153, 3.055], [0.022, 6.265, 1.738], [1.522, 6.066, 9.266], [0.082, 1.866, 4.391], [0.185, 4.277, 6.083], [4.176, 5.842, 7.66], [8.928, 4.829, 1.821], [1.34, 10.517, 10.635], [2.681, 11.046, 8.044], [3.985, 9.201, 0.267], [8.795, 7.559, 9.4], [11.441, 8.065, 10.988]]}}, "structure_relaxed_by_dft": {"cubic_cell_side_angstrom": 11.524, "positions_angstrom": {"Na": [[3.509, 0.587, 1.003], [7.953, 0.019, 4.636], [2.164, 7.966, 6.464], [10.691, 0.539, 8.441], [6.238, 8.474, 2.387], [4.956, 10.513, 3.644], [5.126, 2.7, 6.177], [5.125, 9.243, 6.621]], "O": [[1.062, 5.542, 5.539], [7.132, 10.471, 2.711], [7.628, 5.398, 2.631], [5.845, 3.573, 2.841], [10.307, 1.234, 3.688], [9.689, 4.135, 9.389], [10.859, 1.665, 1.114], [1.303, 1.829, 3.312], [0.581, 1.124, 5.765], [5.281, 6.211, 8.746], [9.175, 6.457, 8.239], [4.224, 9.903, 1.631], [5.681, 5.663, 4.536], [8.594, 4.507, 0.274], [5.878, 1.104, 1.688], [0.174, 5.664, 8.45], [2.586, 9.61, 11.06], [3.913, 7.533, 0.333], [8.473, 11.515, 9.157], [7.136, 4.442, 9.581], [1.074, 7.367, 10.1], [1.664, 2.789, 0.334], [11.35, 3.404, 4.743], [8.162, 2.22, 10.539], [2.922, 2.277, 5.307], [8.34, 1.264, 2.184], [9.988, 6.014, 2.021], [1.131, 3.333, 7.015], [1.354, 0.296, 0.024], [2.476, 4.226, 3.613], [11.35, 1.853, 10.011], [0.537, 5.08, 0.772], [8.644, 8.971, 8.701], [9.947, 7.535, 10.502], [6.07, 0.59, 10.032], [5.5, 5.513, 11.23], [6.326, 10.114, 8.38], [5.233, 8.368, 4.432], [5.88, 1.351, 4.392], [4.468, 7.008, 6.502], [2.511, 1.085, 7.597], [5.171, 6.133, 2.144], [2.005, 4.822, 10.133], [0.909, 6.314, 3.073], [7.389, 7.032, 10.087], [5.182, 9.579, 10.716], [2.692, 6.453, 8.209], [2.929, 9.997, 6.87], [3.186, 4.975, 0.885], [3.813, 2.026, 2.808], [3.947, 11.143, 9.043], [7.783, 11.338, 0.2], [0.139, 7.696, 0.995], [10.274, 4.561, 6.766], [4.122, 4.374, 7.107], [1.377, 10.773, 8.997], [11.48, 9.662, 10.812], [3.143, 6.666, 4.364], [9.538, 3.495, 2.503], [8.299, 10.702, 6.626]], "Si": [[5.379, 10.705, 9.575], [2.65, 2.628, 3.73], [6.321, 5.813, 9.88], [4.386, 6.052, 0.727], [4.696, 6.956, 4.879], [1.858, 4.378, 0.155], [10.17, 5.188, 8.265], [0.457, 1.703, 11.418], [8.418, 3.8, 10.344], [7.254, 0.147, 1.71], [7.662, 0.698, 10.377], [9.782, 1.912, 2.267], [5.469, 1.997, 3.012], [7.962, 10.327, 8.095], [1.919, 5.655, 4.135], [1.826, 1.967, 6.49], [6.091, 5.14, 3.056], [0.023, 6.27, 1.736], [1.515, 6.066, 9.241], [0.079, 1.841, 4.386], [0.183, 4.267, 6.07], [4.149, 5.833, 7.632], [8.919, 4.824, 1.834], [1.334, 10.498, 10.606], [2.691, 11.032, 8.027], [3.976, 9.175, 0.262], [8.764, 7.538, 9.387], [11.406, 8.058, 10.964]]}}, "run_times": ["melt and quench on the learned potential PET-MAD-S 1.6, 3 runs (102 atoms): 3,401 to 3,826 s each on 4 vCPUs (Intel Xeon).", "r²SCAN+rVV10 relaxation in VASP, 6 runs (96 to 102 atoms): 450 to 2,447 s each on 16 vCPUs (AMD EPYC, Intel Xeon).", "r²SCAN response to a field in VASP, 4 runs (99 to 102 atoms): 634 to 1,390 s each on 16 vCPUs (AMD EPYC, Intel Xeon).", "r²SCAN+rVV10 force constants in VASP, 4 runs (99 to 102 atoms): 796 to 1,262 s each on 16 vCPUs (AMD EPYC, Intel Xeon).", "r²SCAN+rVV10 elastic constants in VASP, 6 runs (96 to 102 atoms): 918 to 3,074 s each on 16 vCPUs (AMD EPYC, Intel Xeon).", "HSE06 levels in VASP, 4 runs (99 to 102 atoms): 138 to 212 s each on 16 vCPUs (AMD EPYC, Intel Xeon).", "r²SCAN optical spectrum in VASP, 4 runs (99 to 102 atoms): 340 to 711 s each on 16 vCPUs (AMD EPYC, Intel Xeon).", "melt and quench on the learned potential PET-MAD-S 1.6 (with VASP's single points, to correct its pressure), 3 runs (96 to 99 atoms): 5,493 to 7,212 s each on 4 vCPUs (AMD EPYC).", "r²SCAN response to a field in VASP (again, by damped steps, as the Born charges had missed their sum rule), 3 runs (99 to 102 atoms): 1,076 to 2,211 s each on 16 vCPUs (AMD EPYC, Intel Xeon)."]}